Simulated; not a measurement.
{"formula": "KMgMnCl6", "space_group": "C2/c", "property": "effective masses", "method": {"name": "r²SCAN+U+rVV10 without spin–orbit coupling or phonons, as the bare bands' conductivity masses, averaged over each edge's carriers at 300 K", "program": "The DFT code and BoltzTraP2 26.3.1"}, "notes": ["A carrier's mass is the harmonic mean over directions.", "The distance to the next band is the least at one k-point, among the states within 0.1 eV of the edge.", "A density-of-states mass is that of one band with both spins which would hold as many carriers.", "The moments are held in their order, which a real crystal may have lost at 300 K. Another order, even of nearly the same energy, can halve or double a heavy mass.", "These masses can depend strongly on the U, and with the same U two codes differed by a quarter in one of our tests. Real carriers in such a crystal may hop as small polarons, which are left out.", "Coordinates of k are in the reciprocal axes of the conventional cell.", "The remaining notes are on the crystal's structure and ground state.", "In our tests on five chlorides and bromides, the gap in r²SCAN with a U was up to 1.5 eV too narrow.", "r²SCAN+U+rVV10 can choose the wrong magnetic order, or give one to a crystal that really has none."], "caution": "Some of these results are doubtful; see the notes after them.", "structure": {"cell": {"a": 6.53, "b": 10.664, "c": 13.592, "beta": 92.51}, "sites": [["K", "4a", 0, 0, 0], ["Mg", "4e", 0, 0.3248, 0.25], ["Mn", "4e", 0, 0.6685, 0.25], ["Cl", "8f", 0.1278, 0.4905, 0.8516], ["Cl", "8f", 0.1758, 0.1829, 0.8471], ["Cl", "8f", 0.1889, 0.1852, 0.3596]], "relaxed_in": "r²SCAN+U+rVV10 (U = 1.7 eV on Mn)", "starting_structure": "a calculated one from the Alexandria database"}, "values": {"electron_mass_mₑ": 12, "electron_masses_by_direction_mₑ": {"along b": 6.2, "at 28° from the normal to the bc plane": 14, "at 3° from [10−1]": 49}, "electron_density_of_states_mass_mₑ": 8.0, "effective_density_of_conduction_states_at_300_K_per_cm3": 5.7e+20, "conduction_bottom_at": "zone-boundary point k = (0, 1, 0)", "distance_to_the_next_conduction_band_of_its_spin_eV": 0.0, "distance_to_the_conduction_bottom_of_the_other_spin_eV": 2.65, "hole_mass_mₑ": 8.2, "hole_masses_by_direction_mₑ": {"at 9° from a": 3.8, "along b": 15, "at 9° from the normal to the ab plane": 25}, "hole_density_of_states_mass_mₑ": 4.4, "effective_density_of_valence_states_at_300_K_per_cm3": 2.3e+20, "valence_top_at": "Γ", "distance_to_the_next_valence_band_of_its_spin_eV": 0.0, "distance_to_the_valence_top_of_the_other_spin_eV": 0.65}, "ground_state": {"method": "r²SCAN+U+rVV10", "program": "dft", "energy_above_hull_meV_per_atom": 35, "magnetic_order": "ferromagnetic", "kind_of_order_is_decided_in_this_method": false}, "notes_on_the_results": {"notes": ["The gap of these bands, 0.69 eV, is well under HSE06's, 1.78, but HSE06 can overstate the gaps of such compounds, so either may be the nearer.", "The remaining notes are on the crystal's structure and ground state.", "The crystal's relaxation began in space group P-31c with 18 atoms in the primitive cell, and didn't keep that symmetry.", "The magnetic order is undecided, since the lowest states are too close to rank with confidence.", "The gap depends on the order: in r²SCAN+U+rVV10 and on the same k-points, another state, with opposed spins and no net moment, has a gap that is 0.05 eV wider."], "on_the_method": {"known_error": "We have no test on magnets or on bands as narrow as its electrons' and holes', whose masses depend strongly on the functional and the U, and whose real carriers often hop as small polarons."}}, "run_times": {"this_property": ["r²SCAN+U+rVV10 single point with band energies, 6 runs (18 atoms, 96 k-points, spin-polarised): from 15 s (bands at 1 k-point) to 3.8 min (bands at 320 k-points) on 16 vCPUs, summing to 9.2 min.", "BoltzTraP2, band interpolation and Boltzmann transport (18 atoms, 4 bands, 270 irreducible k-points): 3 s on 4 vCPUs (Intel Xeon).", "Together these used 2.4 vCPU-hours."]}}